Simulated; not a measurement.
{"series": "Loss of Cl from BClZ2 as a radical, in the gas", "what_changes": "the ligand Z, which stays", "about": "These values are gathered from the members' own records, and the series may have further members that aren't given here. A pair of members is compared in the methods that have both. The methods disagree on it if two put it in opposite orders, each by more than any stated margin, and it's otherwise too close to tell if one is within that margin. Signs are counted likewise. A percentage is null where the mean size is within the margin. Agreement between methods doesn't show that they're right.", "quantities": [{"quantity": "the reaction's enthalpy at 298 K, in kJ/mol", "methods_and_checks": ["Single points, in Gaussian bases, on PBE0-D3(BJ) structures, with shared vibrational and spin–orbit terms. CCSD(T) is in a triple-zeta basis, with MP2's correction to quadruple zeta. A member may never have been made. The check that follows covers only the members that are marked as within it. On 36 measured main-group bond enthalpies (nearly all to H, halogens or alkyls, and none of them to Ga or In), ωB97M-V is off by a mean of 10 kJ/mol (3.1%), and passes the marks that were set beforehand."], "members": [{"member": "BMe2Cl (Z = Me)", "ωB97M-V": 528.3, "PBE0-D3(BJ)": 513.8, "r²SCAN-D4": 508.2, "ωB97M(2)": 524.0, "CCSD(T)": 516.7}, {"member": "BF2Cl (Z = F)", "ωB97M-V": 518.1, "PBE0-D3(BJ)": 503.2, "r²SCAN-D4": 499.5, "ωB97M(2)": 510.0, "CCSD(T)": 504.9}, {"member": "BCl3 (Z = Cl)", "ωB97M-V": 503.8, "PBE0-D3(BJ)": 488.6, "r²SCAN-D4": 481.4, "ωB97M(2)": 497.6, "CCSD(T)": 488.1}, {"member": "BCl(NH2)2 (Z = NH2, amido)", "ωB97M-V": 526.2, "PBE0-D3(BJ)": 509.2, "r²SCAN-D4": 503.4, "ωB97M(2)": 519.5, "CCSD(T)": 512.4}, {"member": "BCl(NMe2)2 (Z = NMe2, dimethylamido)", "ωB97M-V": 518.2, "PBE0-D3(BJ)": 499.4, "r²SCAN-D4": 493.4, "ωB97M(2)": 511.2, "CCSD(T)": 503.7}, {"member": "BCl(OH)2 (Z = OH, hydroxo)", "ωB97M-V": 516.4, "PBE0-D3(BJ)": 502.3, "r²SCAN-D4": 497.9, "ωB97M(2)": 509.8, "CCSD(T)": 503.5}, {"member": "BCl(OiPr)2 (Z = OiPr, isopropoxo)", "ωB97M-V": 524.4, "PBE0-D3(BJ)": 505.9, "r²SCAN-D4": 501.9, "ωB97M(2)": 516.3, "CCSD(T)": 510.5}], "agreement": {"margin": 4.0, "all methods": {"on_each_member's_sign": {"agree": 7, "disagree": 0}, "on_each_pair's_order": {"agree": 12, "disagree": 0, "too_close_to_tell": 9}}, "PBE0-D3(BJ) against ωB97M-V": {"on_each_member's_sign": {"agree": 7, "disagree": 0}, "on_each_pair's_order": {"agree": 13, "disagree": 0, "too_close_to_tell": 8}, "mean_difference": -16.1, "mean_absolute_difference_as_percent_of_the_mean_size": 3.1, "mean_absolute_difference_in_changes_between_members_as_percent_of_their_mean_size": 24.3}, "r²SCAN-D4 against ωB97M-V": {"on_each_member's_sign": {"agree": 7, "disagree": 0}, "on_each_pair's_order": {"agree": 12, "disagree": 0, "too_close_to_tell": 9}, "mean_difference": -21.4, "mean_absolute_difference_as_percent_of_the_mean_size": 4.1, "mean_absolute_difference_in_changes_between_members_as_percent_of_their_mean_size": 29.9}, "ωB97M(2) against ωB97M-V": {"on_each_member's_sign": {"agree": 7, "disagree": 0}, "on_each_pair's_order": {"agree": 15, "disagree": 0, "too_close_to_tell": 6}, "mean_difference": -6.71, "mean_absolute_difference_as_percent_of_the_mean_size": 1.3, "mean_absolute_difference_in_changes_between_members_as_percent_of_their_mean_size": 15.7}, "CCSD(T) against ωB97M-V": {"on_each_member's_sign": {"agree": 7, "disagree": 0}, "on_each_pair's_order": {"agree": 15, "disagree": 0, "too_close_to_tell": 6}, "mean_difference": -13.7, "mean_absolute_difference_as_percent_of_the_mean_size": 2.6, "mean_absolute_difference_in_changes_between_members_as_percent_of_their_mean_size": 16.3}}}, {"quantity": "the length of the bond that breaks, in Å", "methods_and_checks": ["Relaxed in PBE0-D3(BJ), in the DFT code. On 33 measured gas-phase bond lengths, PBE0-D3(BJ) is off by a mean of 0.009 Å (0.5%), and passes the marks that were set beforehand."], "members": [{"member": "BMe2Cl (Z = Me)", "PBE0-D3(BJ)": 1.772}, {"member": "BF2Cl (Z = F)", "PBE0-D3(BJ)": 1.74}, {"member": "BCl3 (Z = Cl)", "PBE0-D3(BJ)": 1.737}, {"member": "BCl(NH2)2 (Z = NH2, amido)", "PBE0-D3(BJ)": 1.789}, {"member": "BCl(NMe2)2 (Z = NMe2, dimethylamido)", "PBE0-D3(BJ)": 1.804}, {"member": "BCl(OH)2 (Z = OH, hydroxo)", "PBE0-D3(BJ)": 1.788}, {"member": "BCl(OiPr)2 (Z = OiPr, isopropoxo)", "PBE0-D3(BJ)": 1.78}]}]}